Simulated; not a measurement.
{"formula": "Y2Pt3GaSn4", "space_group": "P-4m2", "property": "Bader charges", "method": {"name": "r²SCAN, with Bader's analysis of the density", "program": "our DFT code", "known_error": "In our tests on over 100 crystals, our DFT code's and VASP's mean charges of an element differed by 0.01 e in the median, and by about 0.3 e at most, in perchlorates, where our DFT code's match a calculation with all the electrons."}, "notes": ["Sites are numbered by element in the order of the structure's list, and are given only where an element's atoms differ by 0.05 e or more.", "A Bader charge is not an oxidation state: in a salt it's usually smaller, and in an alloy it also counts how the atoms share the space.", "Our own script averages the atoms' charges, and gives any maximum of the density on a bond between two like atoms of a non-metal or metalloid to those atoms.", "Electrons between the atoms, as in an electride, count as an atom's unless the density has a maximum there.", "The values leave out spin–orbit coupling.", "The remaining notes are on the crystal's structure and ground state.", "r²SCAN puts grey tin, the reference for Sn, about 0.1 eV per atom too far below white tin, the metal (against the real difference in Mehl et al., arXiv:2010.07168). So a metal's formation energy can be about 0.1 eV too high for each Sn atom, as our fit to measured intermetallics also finds, with a wide scatter. That changes its energy above the hull only where elemental Sn is a competing phase."], "values": {"mean_charges_e": {"Y": 1.77, "Pt": -1.53, "Ga": 0.05, "Sn": 0.25}, "charges_of_unlike_sites_e": {"Pt1": -1.29, "Pt2": -1.65, "Sn1": 0.52, "Sn2": 0.52, "Sn3": -0.02}, "mean_basin_volumes_Å3": {"Y": 17.2, "Pt": 26.8, "Ga": 17.6, "Sn": 21.1}}, "structure": {"cell": {"a": 4.31, "c": 11.662}, "sites": [["Y", "2g", 0, 0.5, 0.2437], ["Pt", "1a", 0, 0, 0], ["Pt", "2g", 0, 0.5, 0.6405], ["Ga", "1b", 0.5, 0.5, 0], ["Sn", "1c", 0.5, 0.5, 0.5], ["Sn", "1d", 0, 0, 0.5], ["Sn", "2g", 0, 0.5, 0.8602]], "relaxed_in": "r²SCAN", "starting_structure": "a guess, made by putting other elements into a known structure and scaling its cell"}, "ground_state": {"method": "r²SCAN", "program": "our DFT code", "energy_above_hull_meV_per_atom": 145, "magnetic_order": "none"}, "run_times": {"this_property": ["Our DFT code, r²SCAN single point with Bader charges (10 atoms, 384 k-points): 45 s on 4 vCPUs (AMD EPYC)."]}}